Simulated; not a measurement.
{"material": "amorphous Zr₄₄Ge₃₇Hf₁₉ oxide", "family": "optical oxide films and glasses", "design": {"base": "Zr", "second": "Hf", "second_percent": 19, "third": "Ge", "third_percent": 37, "fourth": null, "fourth_percent": 0}, "nominal_atomic_percent": {"Ge": 12.33, "Hf": 6.33, "O": 66.67, "Zr": 14.67}, "method": "The learned potential PET-MAD-S 1.6 cooled 6 melts of about 100 atoms (starting temperature 3700 to 4300 K) at 80 to 95 K/ps, with its pressure corrected to DFT's, to 45% of their starting temperature, and then to 300 K in a few ps. r²SCAN+rVV10 then relaxed each glass's atoms and volume at 0 K. Springs kept the hot anions from pairing. So fast a quench leaves more disorder than a real glass has, and the composition may really crystallise or unmix. VASP then calculated the cells in r²SCAN+rVV10 at one k-point, without spin. A cell counts as relaxed if no force is over 0.15 eV/Å. A learned potential proposes how the ions follow a strain or a field, and directions in which it slides are pinned. That can leave one cell's modulus a fifth too high. The moduli are Voigt's averages, an upper bound. Neighbours are counted within 1.32 times the cation's usual distance to its three nearest anions, and their means are over the cations. The mean bond length averages each kind of bond's median. The formation energy is from the elements' crystals and molecules, whose runs had their own cutoff and k-meshes, with no correction. The electrons' responses are plain r²SCAN's. The spectrum is of independent electrons on a finer mesh, with the empty bands raised by HSE06's shift. Tauc's line is fitted where α is 30,000 to 200,000 per cm, and no gap is given where it ends well below the cells' lowest transitions. The index is at 633 nm, from ε∞ in a finite field, with that spectrum's dispersion.", "check_against_measurements": {"summary": "Against measurements on dense films and bulk glasses of oxides and oxynitrides, this method's mean error, and its root-mean-square error in a change, were: density 1% low and 5% (45 cases); Young's modulus 18% low and 21% (29 cases); index 1% high and 3% (34 cases); dielectric constant κ 3% low and 37% (76 cases); Tauc gap 13% low and 23% (31 cases, and 1 with no value). Over amorphous materials of all sorts, they were 1% high and 2% for 50 bond lengths, and 1% high and 13% for 53 coordination numbers. No formation energy or thermal conductivity was compared.", "properties": {"density": {"bar": "met", "least_change_taken_as_resolved": "12%"}, "Young's modulus": {"bar": "missed, with an error in a change of 21% (23% among films), against a bar of 11% and 64% for predicting no change", "least_change_taken_as_resolved": "26%"}, "refractive index": {"bar": "missed, with an error in a change of 4.1% among films, against a bar of 3.5% and 19% for predicting no change", "least_change_taken_as_resolved": "7%"}, "dielectric constant κ": {"bar": "missed, with an error in a change of 37% (45% among films), against a bar of 15% and 90% for predicting no change", "least_change_taken_as_resolved": "57%"}, "Tauc gap": {"bar": "missed, with an error in a change of 23%, against a bar of 9% and 39% for predicting no change", "least_change_taken_as_resolved": "26%"}, "mean bond length": {"bar": "missed, with an error in a change of 2.7% among films, against a bar of 2% and 22% for predicting no change", "least_change_taken_as_resolved": "4%"}, "mean coordination number": {"bar": "missed, with an error in a change of 13% (15% among films), against a bar of 10% and 69% for predicting no change", "least_change_taken_as_resolved": "17%"}}}, "known_limit": "In the comparison with measurements, five of nine films with much La or Zr had a calculated κ of 1.6 to 1.8 times the measured one, though two of LaLuO₃ had a third too little. So a rise in κ that comes from adding either may not be real.", "density_g_per_cm3": {"mean": 5.722, "standard_error": 0.065, "cells": 6}, "youngs_modulus_gpa": {"mean": 102.605, "standard_error": 3.088, "cells": 6}, "refractive_index": {"mean": 1.997, "standard_error": 0.005, "cells": 4}, "static_dielectric_constant": {"mean": 15.082, "standard_error": 0.581, "cells": 4}, "tauc_gap_ev": {"mean": 5.25, "standard_error": 0.045, "cells": 4}, "mean_coordination": {"mean": 5.595, "standard_error": 0.043, "cells": 6}, "mean_bond_length_angstrom": {"mean": 2.026, "standard_error": 0.003, "cells": 6}, "formation_energy_ev_per_atom": {"mean": -2.947, "standard_error": 0.01, "cells": 6}, "reuss_lower_bound_on_youngs_modulus_gpa": 80.798, "neighbours": {"Ge": {"O": {"number": 4.216, "median_distance_angstrom": 1.77}}, "Hf": {"O": {"number": 6.395, "median_distance_angstrom": 2.111}}, "O": {"Ge": {"number": 0.78, "median_distance_angstrom": 1.77}, "Hf": {"number": 0.608, "median_distance_angstrom": 2.111}, "Zr": {"number": 1.41, "median_distance_angstrom": 2.13}}, "Zr": {"O": {"number": 6.409, "median_distance_angstrom": 2.13}}}, "spectrum": {"note": "Near and below the gap it includes the defect states that so fast a quench leaves.", "photon_energy_ev": [4.3, 4.8, 5.3, 5.8, 6.3, 6.8, 7.3, 7.8, 8.3], "epsilon_2": [0.0, 0.002, 0.058, 0.392, 1.366, 2.715, 3.912, 4.571, 4.69]}, "notes_on_the_results": {"remarks": ["HSE06's highest filled and lowest empty levels at Γ, which may be a defect's, lie 4.96, 5.00, 5.19, 4.83 eV apart in the cells. It puts the six levels on each side of the gap 1.18 eV further apart, on average, than r²SCAN does.", "Tauc's line is fitted to the cells' mean r²SCAN spectrum of independent electrons, raised by that much, where α is 30,000 to 200,000 cm⁻¹. α first reaches 10,000 cm⁻¹ at 5.40 eV and 100,000 cm⁻¹ at 6.10 eV.", "The cells' own indices are 2.006, 1.984, 1.993, 2.006, and those cells' mean density is 5.672 g/cm³."]}, "run_times": ["melt and quench on the learned potential PET-MAD-S 1.6 (with VASP's single points, to correct its pressure), 6 runs (99 to 102 atoms): 3,666 to 9,493 s each on 4 vCPUs (AMD EPYC, Intel Xeon).", "r²SCAN+rVV10 relaxation in VASP, 6 runs (99 to 102 atoms): 424 to 1,247 s each on 16 vCPUs (AMD EPYC, Intel Xeon).", "r²SCAN response to a field in VASP, 4 runs (99 to 102 atoms): 1,141 to 6,872 s each on 16 vCPUs (AMD EPYC, Intel Xeon).", "r²SCAN+rVV10 force constants in VASP, 4 runs (99 to 102 atoms): 877 to 1,560 s each on 16 vCPUs (AMD EPYC, Intel Xeon).", "r²SCAN+rVV10 elastic constants in VASP, 6 runs (99 to 102 atoms): 1,392 to 6,627 s each on 16 vCPUs (AMD EPYC, Intel Xeon).", "HSE06 levels in VASP, 4 runs (99 to 102 atoms): 247 to 586 s each on 16 vCPUs (AMD EPYC, Intel Xeon).", "r²SCAN optical spectrum in VASP, 4 runs (99 to 102 atoms): 805 to 1,052 s each on 16 vCPUs (AMD EPYC)."]}